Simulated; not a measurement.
{"formula": "K2Cd(CN)4", "space_group": "Fd-3m", "property": "the elastic constants, and the bulk, shear and Young's moduli, in a hybrid", "method": {"name": "small strains in a hybrid, starting from the crystal as relaxed in HSEsol", "program": "dft", "run_in": "HSEsol", "as_run": ["The DFT code strained the relaxed crystal in HSEsol. Its stresses are corrected for a coarse k-mesh by runs of r²SCAN."], "in_general": "The crystal is strained slightly along each independent direction, in the hybrid that relaxed it and its own magnetic order. Each cell's atoms are relaxed on a coarse k-mesh, and r²SCAN's change of stress on a fine one corrects for that, except in a magnetic or correlated insulator, or where a strain nearly closes r²SCAN's gap. The moduli are Hill's means at 0 K. The DFT code relaxes the crystal and each strained cell's atoms, and gives the stresses. Our own scripts combine them and fit the constants."}, "notes": ["The DFT code strained the relaxed crystal in HSEsol. Its stresses are corrected for a coarse k-mesh by runs of r²SCAN."], "values": {"bulk_modulus_in_GPa": 16, "shear_modulus_in_GPa": 3, "Young's_modulus_in_GPa": 10}, "structure": {"origin_choice": 2, "cell": {"a": 12.812}, "sites": [["K", "16c", 0, 0, 0], ["Cd", "8b", 0.375, 0.375, 0.375], ["C", "32e", 0.2763, 0.2763, 0.2763], ["N", "32e", 0.2242, 0.2242, 0.2242]], "relaxed_in": "HSEsol", "starting_structure": "a calculated one from the Materials Project"}, "notes_on_the_results": {"notes": ["Elastic constants in GPa (atoms relaxed under strains of about 1%): C₁₁ = 22.0, C₁₂ = 13.1, C₄₄ = 2.9.", "A polycrystal, by Hill's mean: bulk modulus 16.0 GPa, shear modulus 3.5 GPa, Young's modulus 9.7 GPa, Poisson's ratio 0.40.", "Held at the hybrid's lattice and not its own, and with its atoms relaxed, r²SCAN gives a bulk modulus of 18.1 GPa and a shear modulus of 2.6 GPa."]}, "run_times": {"this_calculation": ["r²SCAN relaxation in a fixed cell for the elastic constants, 3 runs (22 atoms, 4×4×4 k-mesh): from 12 s (3 steps) to 18 s (5 steps) on 16 vCPUs (AMD EPYC), summing to 48 s.", "HSEsol relaxation in a fixed cell for the elastic constants, 2 runs (22 atoms, 2×2×2 k-mesh, 3 steps): 1.8 to 10 min each on 16 vCPUs.", "r²SCAN single point for the elastic constants, 4 runs (22 atoms): from 13 s (2×2×2 k-mesh) to 29 s (4×4×4 k-mesh) on 4 vCPUs (Intel Xeon), summing to 83 s.", "Together these used 3.5 vCPU-hours."]}}